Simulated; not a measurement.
{"formula": "Na3LaNd2Te6", "space_group": "C2/m", "property": "band gap's change with temperature", "method": {"name": "the non-adiabatic theory of Allen, Heine and Cardona, with r²SCAN's electrons and harmonic phonons from displaced atoms in a supercell", "program": "VASP 6.6.1, with our DFT code for the Born charges, the electronic permittivity and the expansion's effect on the gap; UPET 0.3.1 for the learned potentials; phonopy 4.13.0 to test the phonons; and our own scripts for the force constants, the longest polar waves, Fröhlich's estimate and the expansion", "known_error": "In our tests on tetrahedral group IV, III–V and II–VI semiconductors, 12 slopes near 300 K were typically 12% off measurement, mostly too gentle, and 15 zero-point shifts 40% off (most against the values in Miglio et al., arXiv:2011.12765), mostly too large in size, but other crystals may err far more: in LiH the method missed nearly all of the gap's measured fall from 0 to 300 K."}, "notes": ["Each shift, and each change of the cell, is from the static crystal, whose atoms are at rest. A band edge's shift is positive upward in energy. The edges' wave vectors are the ground state's, and a real or warm crystal may order its valleys otherwise. Excitons, spin–orbit coupling and the phonons' anharmonicity are left out.", "The thermal expansion is by the quasi-harmonic approximation to first order, in the learned potential PET-OMat, on a structure that the potential relaxed and DFT didn't. Its strains are put on the cell that is given, and DFT gives their effect on the gap.", "Such potentials' expansions are typically 10 to 20% off measurement, and sometimes far more, and they often err on which axis expands more.", "Of the learned potentials that we use for expansion, no other suits all its elements, to check it by.", "The phonons were calculated in one supercell, of 96 atoms and with one wave vector for its electrons, and interpolated to a mesh of 12×12×10, with a correction for longer polar waves.", "A broadening of the levels by 20 meV leaves the polar phonons' part of the slope unsure by about 20%, and usually too steep.", "r²SCAN puts the empty f bands of La too low, so its conduction edge may have more f character than the real one, and shift differently.", "With Te, spin–orbit coupling can change an edge and its shift.", "Those runs hold the 4f electrons of Nd in the core.", "The vibrations are calculated without rVV10, in the cell that was relaxed with it.", "Fröhlich's binding, αħω, is what the field of the polar phonons alone would give a carrier at its band edge, and is only for comparison. Its mass is the square of the mean of √m over directions and over the edge's bands, a polar phonon's energy from the edge.", "A band edge's k is in the reciprocal vectors of the cell that is given.", "The remaining notes are on the crystal's structure and ground state.", "Nd is calculated as trivalent, with its 4f electrons held in the core, so their moment and levels are left out. Its PAW file is pslibrary's, regenerated with an added f projector that was set by agreement with VASP.", "The gap in r²SCAN+rVV10 is typically 20 to 30% too narrow, by our tests.", "With spin–orbit coupling a gap in r²SCAN+rVV10 is usually too narrow, so it needn't be nearer the real one than the gap without.", "The ground state's values with spin–orbit coupling are our DFT code's without it, plus the changes that VASP finds in r²SCAN, since our DFT code can't add it with our PAW files that hold 4f electrons in the core."], "caution": "Some of these results are doubtful; see the notes after them.", "structure": {"cell": {"a": 7.878, "b": 13.65, "c": 7.872, "beta": 109.48}, "sites": [["Na", "2a", 0, 0, 0], ["Na", "4g", 0, 0.3344, 0], ["La", "2d", 0, 0.5, 0.5], ["Nd", "4h", 0, 0.1668, 0.5], ["Te", "4i", 0.244, 0, 0.7443], ["Te", "8j", 0.25, 0.3313, 0.7441]], "relaxed_in": "r²SCAN+rVV10", "starting_structure": "a calculated one from the Alexandria database"}, "values": {"slope_at_300_K_meV_per_K": null, "zero_point_shift_meV": null, "shift_at_300_K_meV": null, "change_from_0_to_300_K_meV": null, "band_gap_at_300_K_in_r²SCAN+rVV10_eV": null, "by_vibrations_at_a_fixed_lattice": {"slope_at_300_K_meV_per_K": -0.36, "zero_point_shift_meV": -75, "shift_at_300_K_meV": -151}, "valence_edge_at_a_fixed_lattice": {"at": "Γ", "slope_at_300_K_meV_per_K": 0.21, "zero_point_shift_meV": 40, "shift_at_300_K_meV": 86}, "conduction_edge_at_a_fixed_lattice": {"at": "the zone-boundary point k = (0, 1, 0)", "slope_at_300_K_meV_per_K": -0.15, "zero_point_shift_meV": -35, "shift_at_300_K_meV": -65}, "frohlich_coupling": {"hole": 1.7, "electron": 1.5}, "frohlich_binding_meV": {"hole": 35, "electron": 31}, "frohlich_mass_m_e": {"hole": 0.64, "electron": 0.5}, "mean_electronic_permittivity": 6.7, "mean_static_permittivity": 14.8, "mean_polar_phonon_meV": 21, "mean_phonon_meV": 13, "rms_displacement_along_one_axis_pm": {"Na": {"0 K": 7.8, "300 K": 16.0}, "Te": {"0 K": 4.1, "300 K": 11.0}, "La": {"0 K": 3.9, "300 K": 10.9}, "Nd": {"0 K": 3.9, "300 K": 11.0}}}, "ground_state": {"method": "r²SCAN+rVV10", "program": "our DFT code", "energy_above_hull_meV_per_atom": 0, "band_gap_eV": 1.53, "band_gap_with_spin_orbit_eV": 1.25, "magnetic_order_without_4f_moments": "none"}, "notes_on_the_results": {"notes": ["The expansion changes the volume by +0.53% at 0 K and +2.26% at 300 K, by which temperature it has changed a by +0.35%, b by +0.41% and c by +1.31%.", "That would move the gap by +10 meV at 0 K and +35 meV at 300 K, with a slope of +0.100 meV/K.", "With that expansion the gap's shifts at 0 and 300 K would be −65 and −116 meV, with a slope of −0.257 meV/K. Those totals are too unsure to be among the values, and the shifts at a fixed lattice aren't those of a real crystal.", "Halving that mesh moves the shifts at 0 and 300 K by 21 and 1 meV, and the slope by 0.11 meV/K, so they are rough.", "Another valley lies close to the conduction edge, and may shift differently.", "In VASP's runs for the vibrations, the gap between the wave vectors of the ground state's edges is 1.55 eV before any shift.", "The remaining notes are on the crystal's structure and ground state.", "The ground state's band edges weren't searched for again with spin–orbit coupling, so its gap with that may be too wide."]}, "run_times": {"this_property": ["Our DFT code, r²SCAN single point (12 atoms, 36 k-points): 17 s on 4 vCPUs (Intel Xeon).", "Our DFT code, r²SCAN DFPT permittivity and Born charges with their ground state, 2 runs (12 atoms): 3.6 min (36 k-points, 48-point k-mesh for the field's response in a reduced basis) and 17 min (180 k-points, 8×8×8 k-mesh for the field's response in a reduced basis) on 16 vCPUs (Intel Xeon).", "The learned potential PET-OMat, relaxation, and quasi-harmonic phonons in supercells (12-atom unit cell): 1.8 min on 4 vCPUs (Intel Xeon).", "Our DFT code, r²SCAN+rVV10 single point, 4 runs (12 atoms, 96 k-points): 8 to 18 s each on 16 vCPUs (Intel Xeon), summing to 51 s.", "Our DFT code, r²SCAN+rVV10 single point with band energies, 6 runs (12 atoms, 3×3×3 k-mesh): from 9 s to 14 s (both of those: bands at 49 k-points) on 16 vCPUs (Intel Xeon), summing to 65 s."]}}